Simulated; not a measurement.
{"formula": "TlLaCr2O8", "space_group": "P4/nnc", "property": "refractive index and optical absorption", "method": {"name": "r²SCAN by independent particles, moved to HSE06's gap, without excitons, local fields, phonons or spin–orbit coupling", "program": "dft", "known_error": "In our tests on 54 crystals with direct gaps over 1.2 eV, it missed the refractive index measured below the gap by 3% on average, while Abbe numbers were about a quarter too high, and absorption near the edge was often only half the measured."}, "notes": ["If p, d or f levels of Tl form a band edge, spin–orbit coupling mixes them, which can brighten a weak or forbidden transition, though not one that parity forbids, and can shrink the spread between polarisations. r²SCAN misplaces the f levels of La, so the transitions from or to them are unreliable.", "The chromate ion also absorbs light below this gap, by an excitation within the ion, so the gap is no edge of absorption. The onsets and the Abbe number are then too high, and the index too low.", "The onsets share the error of HSE06's gap. We have no test on chromates, and in our tests on 35 oxides of other early transition metals with wide gaps, HSE06 lay 1.0 eV above the measured edge of absorption on average.", "The remaining notes are on the crystal's structure and ground state.", "In a chromate or an alkali metal's vanadate, the gap in r²SCAN can be too wide, as four were by 15 to 23% in our tests."], "structure": {"origin_choice": 2, "cell": {"a": 6.32, "c": 9.207}, "sites": [["Tl", "2a", 0.25, 0.25, 0.25], ["La", "2b", 0.25, 0.25, 0.75], ["Cr", "4d", 0.25, 0.75, 0], ["O", "16k", 0.0666, 0.6466, 0.1043]], "relaxed_in": "r²SCAN", "starting_structure": "a guess, made by putting other elements into another crystal's structure, and relaxing or resizing it with learned potentials"}, "values": {"refractive_index_at_long_wavelengths": 2.18, "electronic_permittivity": 4.75, "refractive_index_at_589_nm": 2.28, "refractive_index_at_589_nm_by_polarisation": {"across c": 2.28, "along c": 2.29}, "birefringence_at_long_wavelengths": 0.011, "birefringence_at_589_nm": 0.014, "abbe_number": 15, "onset_of_direct_absorption_at_1_per_μm_eV": 3.84, "onset_above_band_gap_eV": 0.09, "onset_of_direct_absorption_at_10_per_μm_eV": 3.99, "direct_absorption_at_589_nm_per_μm": 0, "efficiency_of_an_ideal_solar_cell_0.5_μm_thick_by_direct_absorption_percent": 0.2}, "ground_state": {"method": "r²SCAN", "program": "dft", "energy_above_hull_meV_per_atom": 0, "magnetic_order": "none"}, "notes_on_the_results": {"notes": ["Every transition is moved up by 0.97 eV, which makes the least direct gap 3.75 eV, as in HSE06. That is also its band gap.", "The transition across r²SCAN's least direct gap, at Γ, is weak: its Kane energy 2|p|²/m is 0.23 eV, as a mean over polarisations (0.34 across c and 0.00 along c). That is summed over the 2 transitions within about 0.03 eV of the lowest. The first transition at that point whose mean Kane energy is 1 eV or more lies 0.39 eV higher.", "Some polarisation reaches 1 per μm at 3.81 eV, and at 3.90 eV all of them do, a spread of 0.09 eV. By axis, it is first reached at 3.81 eV across c and 3.90 eV along c.", "Up to 11 eV, the mean ε₂, smoothed by 0.1 eV, has peaks of 7.3 at 4.6 eV, 4.7 at 6.3 eV and 8.2 at 8.0 eV."]}, "run_times": {"this_property": ["HSE06 single point (24 atoms, 32 k-points): 11 s on 16 vCPUs (AMD EPYC).", "r²SCAN single point with independent-particle optics (24 atoms, 75 k-points, 221 bands, k·p interpolation between the k-points): 2.9 min on 4 vCPUs (Intel Xeon).", "r²SCAN single point with independent-particle optics (24 atoms, 75 k-points, 1 k-point for the optics, 83 empty bands): 49 s on 4 vCPUs (Intel Xeon).", "Together these used 18 vCPU-minutes."]}}